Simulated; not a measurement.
{"formula": "PdRhGeO6", "space_group": "P4_2nm", "property": "orbital make-up of the electronic states", "method": {"name": "r²SCAN, with Löwdin's projections of the states", "program": "our DFT code", "known_error": "In our tests on 61 crystals, our DFT code and VASP agreed within 0.05 eV on a centre and 1 point on a share nine times in ten, but another choice of orbitals often changes a share by 10 to 60% of itself, and typically moves a centre by 0.1 eV, or by 0.3 for an early metal's d and 0.7 for a metal's p."}, "notes": ["Our DFT code projects the states on free atoms' orbitals, made orthogonal by Löwdin's method, and our own script averages over energy, so counts and shares are approximate.", "A shell's centre is the mean energy of the middle 80% of its filled states, over all its element's atoms, and its marks are the means around their 10% and 90% points. Its count includes its share of the bonds, so a formally empty shell has one too.", "What a shell has below the lowest energy that is counted, as in the 2s bands of N, O and F, is left out, so its count can be short.", "Energies are from the valence-band top, and states are counted down to −12 eV, or −17 for Ge 4s. A shell may have gaps between its marks, so its centre is a mean and needn't be a level. Weight in a distant band can pull a mark far out, and the centre too.", "The shares of the highest filled and the lowest empty state are means over any states that are degenerate with them. Those within 0.3 eV can differ, since a flatter band nearby can outweigh that state.", "The rest of the states lies in shells that aren't named, such as most elements' outer s, or in no orbital, as between the atoms. Most metals' empty p shells aren't projected on, so their neighbours' counts and shares take in part of that weight.", "The remaining notes are on the crystal's structure and ground state.", "r²SCAN can choose the wrong magnetic order, or give one to a crystal that really has none."], "caution": "The crystal's structure or ground state is in some doubt; see the notes after the results.", "structure": {"cell": {"a": 4.471, "c": 9.109}, "sites": [["Pd", "2a", 0, 0, 0], ["Rh", "2a", 0, 0, 0.3344], ["Ge", "2a", 0, 0, 0.6661], ["O", "4c", 0.1887, 0.1887, 0.5062], ["O", "4c", 0.1928, 0.1928, 0.827], ["O", "4c", 0.2014, 0.2014, 0.168]], "relaxed_in": "r²SCAN", "starting_structure": "a calculated one from the Alexandria database"}, "values": {"filled_shells": {"Pd 4d": {"electrons_per_atom": 7.8, "centre_eV": -4.56, "lower_mark_eV": -7.4, "upper_mark_eV": -1.6}, "Rh 4d": {"electrons_per_atom": 6.9, "centre_eV": -3.6, "lower_mark_eV": -7.2, "upper_mark_eV": -0.6}, "Ge 4s": {"electrons_per_atom": 0.6, "centre_eV": -8.82, "lower_mark_eV": -9.7, "upper_mark_eV": -4.2}, "Ge 4p": {"electrons_per_atom": 0.9, "centre_eV": -6.07, "lower_mark_eV": -8.0, "upper_mark_eV": -2.7}, "O 2p": {"electrons_per_atom": 4.9, "centre_eV": -4.17, "lower_mark_eV": -7.6, "upper_mark_eV": -1.3}}, "shares_within_0.3_eV_of_the_valence_band_top_percent": {"O 2p": 54, "Rh 4d": 35, "Pd 4d": 8, "the rest": 2}, "shares_within_0.3_eV_of_the_conduction_band_bottom_percent": {"Rh 4d": 46, "O 2p": 46, "Pd 4d": 5, "Ge 4p": 1, "the rest": 2}, "shares_of_the_highest_filled_state_percent": {"O 2p": 59, "Rh 4d": 32, "Pd 4d": 8, "the rest": 1}, "shares_of_the_lowest_empty_state_percent": {"Rh 4d": 51, "O 2p": 41, "Pd 4d": 4, "Ge 4p": 1, "the rest": 3}, "other_spins_edge_below_the_valence_band_top_eV": 0.15, "other_spins_edge_above_the_conduction_band_bottom_eV": 0.22, "top_and_bottom_have_opposite_spins": false}, "ground_state": {"method": "r²SCAN", "program": "our DFT code", "energy_above_hull_meV_per_atom": 39, "magnetic_order": "ferromagnetic"}, "notes_on_the_results": {"notes": ["The remaining notes are on the crystal's structure and ground state.", "Without a U, the gap in r²SCAN of a compound with moments on an open d shell can be several times too narrow.", "The ground state leaves out spin–orbit coupling, which is strong on Rh, and can change or remove the moments, and with them the order and any gap."]}, "run_times": {"this_property": ["Our DFT code, r²SCAN single point with density of states (18 atoms, 196 k-points, 1,014-point k-mesh for the density of states, spin-polarised): 38 s on 16 vCPUs (AMD EPYC)."]}}